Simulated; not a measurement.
{"formula": "AgInSnS4", "space_group": "Imma", "property": "dielectric response", "method": {"name": "r²SCAN perturbation theory, at 0 K", "program": "dft", "known_error": "In our tests against measurements, in r²SCAN, electronic permittivities over 5, in transition metals' compounds, were typically 16% too high (12 crystals), and static ones under 20 in those compounds were 13% off (10, mostly measured at room temperature)."}, "notes": ["In our tests on crystals that have gaps under 1.5 eV and no Pb or Bi, the electronic permittivity was up to 40% off.", "The indices and the reflectance, at normal incidence, hold well below the gap and above the vibrations, and the polarisability is by Clausius and Mossotti's relation. A single permittivity is a mean over directions, and the single index and the reflectance follow from the mean electronic permittivity. The principal indices are listed lowest first, and the birefringence is their spread.", "Tensors have x along a and y in the plane of a and b, and a Born tensor is that of the atom at its site's listed position, with a row for each direction of the field. An element's sites are numbered in the structure's order.", "The listed frequencies are harmonic, at Γ and transverse, with each degenerate set given once. Stability away from Γ wasn't calculated.", "The values leave out spin–orbit coupling.", "The remaining notes are on the crystal's structure and ground state.", "r²SCAN puts Cu's and Ag's filled d levels too high, so such a compound's gap is typically 0.6 to 1.1 eV too narrow, and can close."], "caution": "Some of these results are doubtful; see the notes after them.", "structure": {"cell": {"a": 7.65, "b": 7.657, "c": 10.825}, "sites": [["Ag", "4e", 0, 0.25, 0.6177], ["In", "4a", 0, 0, 0], ["Sn", "4c", 0.25, 0.25, 0.25], ["S", "8h", 0, 0.0186, 0.2457], ["S", "8i", 0.2324, 0.25, 0.014]], "relaxed_in": "r²SCAN", "starting_structure": "a calculated one from the Materials Project"}, "values": {"static_permittivity": 12.9, "electronic_permittivity": 7.45, "ionic_permittivity": 5.49, "refractive_index": 2.73, "principal_refractive_indices": [2.708, 2.738, 2.743], "birefringence": 0.035, "reflectance_below_the_gap": 0.215, "electronic_polarisability_Å3_per_formula_unit": 25.8, "static_permittivity_tensor": [[14.2, 0, 0], [0, 11.9, 0], [0, 0, 12.6]], "electronic_permittivity_tensor": [[7.52, 0, 0], [0, 7.33, 0], [0, 0, 7.49]], "born_charges_e": [{"site": "Ag", "mean": 0.95, "tensor": [[0.89, 0, 0], [0, 1.02, 0], [0, 0, 0.95]]}, {"site": "In", "mean": 3.36, "tensor": [[2.88, 0, 0], [0, 3.8, 1.05], [0, 1.21, 3.4]]}, {"site": "Sn", "mean": 3.96, "tensor": [[5.05, 0, 0.89], [0, 3.02, 0], [0.74, 0, 3.81]]}, {"site": "S1", "mean": -2.13, "tensor": [[-2.5, 0, 0], [0, -1.96, -0.25], [0, -0.12, -1.93]]}, {"site": "S2", "mean": -2.01, "tensor": [[-1.9, 0, -0.14], [0, -1.96, 0], [-0.27, 0, -2.15]]}], "infrared_active_frequencies_cm-1": [56, 60, 62, 67, 73, 89, 146, 154, 161, 195, 214, 219, 227, 234, 236, 284, 306, 309, 319, 350], "permittivity_that_each_adds": [0.0, 0.01, 0.0, 0.01, 0.11, 0.04, 0.44, 0.39, 0.28, 0.09, 1.7, 0.06, 1.02, 0.88, 0.09, 0.09, 0.13, 0.06, 0.04, 0.01], "other_optical_frequencies_cm-1": [59, 67, 74, 80, 91, 172, 176, 179, 201, 203, 222, 247, 250, 253, 280, 300, 304, 309, 352], "highest_polar_longitudinal_frequency_cm-1": 351}, "ground_state": {"method": "r²SCAN", "program": "dft", "energy_above_hull_meV_per_atom": 0, "magnetic_order": "none"}, "notes_on_the_results": {"notes": ["The k-mesh may be coarse for the vibrations. It wasn't refined further, since a small error in their forces would change the static permittivity by under 4%.", "The least direct gap is only 1.01 eV in r²SCAN, whose gaps are usually too narrow, so the electronic permittivity and the figures that grow with it may be too large. In our tests r²SCAN's ε∞ was 7% above measurement in GaAs, but 29% in Cu₂O, whose band edge has d states.", "Of the 5.49 that the ions add to the mean permittivity, 1.70 comes from the vibration at 214 cm⁻¹ (kinetic energy 70% S, 18% Sn and 11% In), 1.02 from that at 227 cm⁻¹ (67% S and 26% Sn) and 0.88 from that at 234 cm⁻¹ (72% S, 17% In and 11% Sn). The lowest vibration that adds 0.1 or more is at 73 cm⁻¹ (55% Ag and 34% Sn), and adds 0.11. The polar vibrations' mean frequency, weighted by what each adds and taken over inverse squares, is 186 cm⁻¹.", "The lowest optical vibration's kinetic energy is 66% In, 19% Sn and 13% S, and the highest one's 100% S.", "The structure's symmetry forbids piezoelectricity."]}, "run_times": {"this_property": ["r²SCAN DFPT Γ-point phonons, permittivity and Born charges with their ground state (14 atoms, 4×4×4 k-mesh, 6×6×6 k-mesh for the density and further k-points of its own for the field's response): 12 min on 4 vCPUs (Intel Xeon Platinum 8488C)."]}}